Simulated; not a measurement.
{"formula": "USi3", "space_group": "Pm-3m", "property": "relaxed structure and ground state", "method": {"name": "vdW-DF-cx", "program": "VASP 6.6.1", "in_general": "The crystal is relaxed with density functional theory in VASP, a plane-wave PAW code, using vdW-DF-cx, a nonlocal van der Waals functional, with spin. DFT starts from a learned potential's guess (PET-MAD or PET-OMat) where that lies near the starting structure, and from the starting structure too where the guess goes far. A few collinear magnetic orders are tried wherever a moment survives, and the relaxation keeps the starting symmetry unless such an order lowers it. All this is at 0 K, for perfectly ordered crystals, without zero-point energy, spin–orbit coupling or a Hubbard U. VASP gives the energies, forces and stresses, and our own optimiser moves the atoms and the cell, with the stress corrected for the finite cutoff.", "caveats": ["Spin–orbit coupling, which is left out, splits the 5f bands of uranium, and DFT can miss strong correlation in them, so the real states at the Fermi level may be quite different."]}, "notes": ["Uranium has no stable isotope, so this crystal is radioactive."], "structure": {"cell": {"a": 4.005}, "sites": [["U", "1a", 0, 0, 0], ["Si", "3c", 0, 0.5, 0.5]], "relaxed_in": "vdW-DF-cx", "starting_structure": "a measured one from the Crystallography Open Database", "before_relaxation": {"space_group": "Pm-3m", "cell": {"a": 4.036}, "sites": [["U", "1a", 0, 0, 0], ["Si", "3c", 0, 0.5, 0.5]]}}, "values": {"volume_Å3_per_atom": 16.06, "density_g_per_cm3": 8.33, "formation_energy_eV_per_atom": -0.407, "band_gap_eV": 0.0, "magnetic_order": "none"}, "measured": ["Measured at an unlisted temperature: a = 4.036 Å (Fiz.-Khim. Splavov Tugoplavkikh Soedin. Toriem Uranom, page 123, 1972; COD 1539619). The relaxed volume is 2.3% smaller."], "notes_on_the_results": {"notes": ["Relaxed USi₃: space group Pm-3m, 4 atoms in the primitive cell, 16.06 Å³ per atom, 8.33 g/cm³", "Neighbours: U has 12 Si at 2.83 Å [cuboctahedron]. Si has 4 U at 2.83 Å and 8 Si at 2.83 Å [cuboctahedron].", "Formation energy: −0.407 eV per atom, from α-U (space group Cmcm) and Si (space group Fd-3m).", "Magnetism: no moments survive from a start with parallel spins.", "Band gap (vdW-DF-cx): none, so it is a metal. The density of states at the Fermi level, averaged over about 0.1 eV, is 0.81 per eV per atom. Spin–orbit coupling, which is left out, splits the 5f bands of uranium, and DFT can miss strong correlation in them, so the real states at the Fermi level may be quite different."]}, "run_times": {"this_calculation": ["VASP, vdW-DF-cx single point (4 atoms, 5×5×5 k-mesh, spin-polarised, light settings): 16 s on 16 vCPUs (AMD EPYC).", "The learned potential PET-OMat, finite-difference Hessian to precondition DFT's relaxation, 2 runs (4 atoms): 6 to 7 s each on 4 vCPUs (Intel Xeon).", "VASP, vdW-DF-cx relaxation, 2 runs (4 atoms, 3 steps): 45 s (500 k-points) and 68 s (13×13×13 k-mesh) on 16 vCPUs.", "VASP, vdW-DF-cx single point with band energies (4 atoms, 686 k-points, bands at 100 k-points): 28 s on 16 vCPUs (AMD EPYC).", "Together these used 43 vCPU-minutes."]}}